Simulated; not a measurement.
{"step": "COH* → OH* + C*", "face": "Cu(111)", "about": "Part of a network of reactions for the thermal atomic layer deposition of Cu on itself. The slab was cut from the crystal at rev-vdW-DF2's lattice (a = 3.608 Å), and is 6.2 Å thick, with its lowest 50% of atoms held. In rev-vdW-DF2's tests of this slab with Cl, CO and an adatom, a finer k-mesh than the energies' moved an energy of adsorption by up to 0.02 eV (1.4%), a wider cell (where the site was the same) by 0.03 eV (2.2%), and more held layers by 0.04 eV (3.0%), where the percentages are of those energies' mean size.", "method": "Plane-wave PAW DFT in our DFT code. rev-vdW-DF2 made the structures and vibrations, from starts that learned potentials proposed, and r²SCAN+rVV10, optB88-vdW and RPBE are single points on those structures. optB88-vdW is close kin to rev-vdW-DF2, so their agreement shows little, and RPBE has no dispersion, so it binds large fragments too weakly. A star marks what is adsorbed. Each fragment is alone in its cell on a clean face, where a film that grows is crowded and rough. Energies are electronic, with no zero-point energy unless they say so. The slab is Cu64, with its lowest 32 atoms held, in a cell of 0.90 nm² by 22.5 Å, with a dipole correction. Its k-mesh is 2×2 shifted for structures and 4×4 shifted for energies, which are extrapolated from a Gaussian smearing of 0.2 eV. Each energy had a search for lower electronic states. rev-vdW-DF2's also tested for a magnet, and the other methods have spin only where it found one. Wavenumbers are with the slab held still, so by the reduced mass the stretch of a bond to one of its atoms is too low, by up to about half where that atom is much the lighter. Reactants and products are each at their lowest found, and apart, from runs that aren't among those timed here. Atoms count as bonded within 1.22 times the sum of their covalent radii plus 0.1 Å, and hollows of different stacking aren't told apart.", "search": "The learned potential PET-MAD began 18 scans and 40 guesses with the bonds half made, and refined the lowest, which it also tried at 24 other places. Another learned potential climbed from 32 copies of the lowest tops. DFT tried 3 of the lowest paths, and a lower one may exist. Moves between sites and conformers are taken to be faster than the step. One calculator jumped between all these structures, which is the likely cause of any warning on its trajectory's energy.", "known_errors": ["Against 15 barriers of small molecules on Ru, Rh, Ir and NiAl, derived from measurements (three are those of functionals that match molecular beams, one of them RPBE), the mean absolute error was 0.41 eV (46% of the mean size) in rev-vdW-DF2, 0.50 (55%) in r²SCAN+rVV10, 0.35 (39%) in optB88-vdW and 0.16 (18%) in RPBE. On average rev-vdW-DF2 put the 7 from the gas 0.56 eV (77%) too low, the 5 splittings on the surface 0.29 eV (31%) too low and the 3 recombinations 0.28 eV (22%) too high. In rev-vdW-DF2, 29 differences between them of over 0.2 eV (0.87 on average) were 58% off, and 86% had the right sign. So rev-vdW-DF2 missed our pass mark (0.2 eV and 25%, with differences under 50% off and 85% right in sign). RPBE met it. Trends between faces are barely tested. No measured case had a halogen, a precursor or a large ligand, or was on Mo or a silicide.", "A random 162 steps were searched again on PET-MAD alone, about three times as hard and from another seed. In rev-vdW-DF2 its top was over 0.1 eV lower (about 14% of a typical barrier) in 24, and that much higher in 11. Only 10 of the lower ones were converged saddles that lead to the products, and those were at most 0.5 eV lower.", "As a test of the program alone, VASP made r²SCAN+rVV10 single points on the same structures for 1099 steps of smaller fragments without spin. Its barriers differed from our DFT code's by a mean 0.004 eV (0.6% of their mean size), and by at most 0.03."], "outcome": "The top is a saddle that was converged on DFT's forces, with a negative curvature along its mode. DFT relaxations from its two sides gave the structures before and after it. Those could stop at 0.05 eV/Å, so either may be a shelf and no true minimum.", "top_above_the_reactants_eV": {"rev-vdW-DF2": 2.16, "r²SCAN+rVV10": 2.09, "optB88-vdW": 2.13, "RPBE": 2.3, "range": "0.21 eV, 10% of their mean size (0.07 eV without RPBE)"}, "reaction_energy_eV": {"rev-vdW-DF2": 0.98, "r²SCAN+rVV10": 0.68, "optB88-vdW": 0.95, "RPBE": 1.29, "range": "0.61 eV, 63% of their mean size (0.30 eV without RPBE)", "signs": "agree"}, "rates": {"about": "By transition-state theory, at kT/h over the highest in free energy of the top and the two sides, with no tunnelling, diffusion or count of equivalent paths. Where two fragments meet, a constant is per site, and is to be multiplied by both coverages. The adsorbate's atoms vibrate harmonically on a rigid slab, with imaginary modes and those under 50 cm⁻¹ raised to that, which understates the entropy of what is loosely bound.", "°C": [200, 300, 400], "forward": {"rev-vdW-DF2_zero_point_change_to_the_top_eV": -0.07, "rev-vdW-DF2_prefactor_over_the_top_at_300_°C_per_s": "1.2e+13", "log10_rate_constant_per_s": {"rev-vdW-DF2": [-9.3, -5.3, -2.6], "r²SCAN+rVV10": [-8.5, -4.7, -2.0], "optB88-vdW": [-8.9, -5.0, -2.3], "RPBE": [-10.7, -6.5, -3.6], "range": [2.2, 1.8, 1.6], "range_without_RPBE": [0.8, 0.6, 0.6]}}, "backward": {"rev-vdW-DF2_zero_point_change_to_the_top_eV": -0.03, "rev-vdW-DF2_prefactor_over_the_top_at_300_°C_per_s": "3.2e+13", "log10_rate_constant_per_s": {"rev-vdW-DF2": [1.2, 3.4, 5.0], "r²SCAN+rVV10": [-1.2, 1.4, 3.2], "optB88-vdW": [1.3, 3.4, 5.0], "RPBE": [3.1, 5.0, 6.3], "range": [4.3, 3.6, 3.1], "range_without_RPBE": [2.5, 2.0, 1.8]}}}, "in_rev-vdW-DF2": {"apart": {"COH*": "C to 3 Cu", "C*": "C to 3 Cu", "OH*": "O to 3 Cu"}, "along_the_path": {"before": {"eV_against_the_top_on_the_structures_mesh": -2.04, "parting_C1–O2_Å": 1.33, "bonded": "C to 3 Cu"}, "top": {"eV_against_the_top_on_the_structures_mesh": 0.0, "parting_C1–O2_Å": 2.37, "bonded": "C to 4 Cu; O to 1 Cu"}, "after": {"eV_against_the_top_on_the_structures_mesh": -1.32, "parting_C1–O2_Å": 3.82, "bonded": "C to 4 Cu; O to 3 Cu"}}, "at_the_top": {"bonds_to_the_slab_Å": {"C1–Cu(s)": [1.8, 1.8, 2.07, 2.19], "O2–Cu(s)": [1.91]}, "own_bonds_Å": {"O2–H3": 0.98}, "bader_charge_e": -0.99, "bader_charges_e": {"C1": -0.55, "O2": -0.97, "H3": 0.52}, "work_function_eV": {"clean": 5.02, "with_it": 5.31}, "d_band_centre_of_the_bonded_atoms_when_clean_eV": -2.44, "largest_move_of_a_slab_atom_Å": 0.34, "wavenumbers_cm-1": "179i 69 164 316 371 418 696 720 3646", "structure_Å": "C1 0.00 0.00 0.82; O2 1.64 -1.12 2.10; H3 2.05 -0.34 2.53; Cu(s) 1.83 -1.03 0.20; Cu(s) 0.83 1.38 0.01; Cu(s) -0.78 -1.40 0.00; Cu(s) -1.69 0.98 0.13"}}, "notes_on_the_results": {"doubts": ["The minimum just after the top lies 0.25 eV below the products apart, so the way back from there is that much higher."]}, "run_times": ["a search for a fragment's poses with the learned potential PET-MAD (67 atoms): 227 s on 16 vCPUs (Intel Xeon).", "a search for a step's saddles with the learned potential PET-MAD (67 atoms): 1,273 s on 16 vCPUs (Intel Xeon).", "rev-vdW-DF2 search for a saddle and its ends in our DFT code, with the learned potential PET-MAD choosing the steps (67 atoms): 990 s on 16 vCPUs (AMD EPYC).", "rev-vdW-DF2 relaxation of a slab in our DFT code (64 atoms): 33 s on 16 vCPUs (AMD EPYC).", "rev-vdW-DF2 single point on a slab in our DFT code, with a search for lower electronic states, 3 runs (64 to 67 atoms): 61 to 560 s each on 16 vCPUs (AMD EPYC, Intel Xeon).", "r²SCAN+rVV10 single point on a slab in our DFT code, with a search for lower electronic states, 2 runs (64 to 67 atoms): 156 to 411 s each on 16 vCPUs (AMD EPYC, Intel Xeon).", "optB88-vdW single point on a slab in our DFT code, with a search for lower electronic states, 2 runs (64 to 67 atoms): 51 to 56 s each on 16 vCPUs (AMD EPYC).", "RPBE single point on a slab in our DFT code, with a search for lower electronic states, 2 runs (64 to 67 atoms): 42 to 100 s each on 16 vCPUs (AMD EPYC, Intel Xeon).", "searches for saddles and their ends with a learned potential, and not DFT (67 atoms): 6 s on one shared H100.", "rev-vdW-DF2 force constants of an adsorbate by finite differences in our DFT code (67 atoms): 655 s on 16 vCPUs (Intel Xeon)."]}